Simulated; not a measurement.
{"formula": "Pd3In", "space_group": "I4/mmm", "property": "surface energy and work function", "of": {"face": "(0 0 1)", "terminations": ["2 Pd, with PdIn at 1.91 Å beneath it as cut", "PdIn, with 2 Pd at 1.93 Å beneath it as cut"]}, "method": {"name": "r²SCAN on a slab", "program": "dft", "known_error": "In our r²SCAN tests, work functions were 0.2 eV too low on average and up to 0.7 (37 faces of 16 crystals), and five elements' mean surface energies within 21% of measurement; compounds' are untested."}, "notes": ["The surface stress is rough: in our test on one face of a metal, it went from 0.8 to 1.9 N/m with the mesh and the thickness.", "The cut breaks 24.0 Pd–In (2.80 Å) and 24.0 Pd–Pd (2.79 Å) bonds per nm², for the two new faces together.", "The slab's two sides differ, so its energy and stress are their means, and any pair of numbers is in the order of the terminations.", "The slab is bare and stoichiometric. A learned potential (PET-OMat) chose its cut and starting positions, from which r²SCAN relaxed it, with its middle held. A reconstruction may have been missed, and no other thickness was tried."], "structure": {"cell": {"a": 4.08, "c": 15.349}, "sites": [["Pd", "4c", 0, 0.5, 0], ["Pd", "4d", 0, 0.5, 0.25], ["Pd", "4e", 0, 0, 0.1261], ["In", "4e", 0, 0, 0.375]], "relaxed_in": "r²SCAN", "starting_structure": "a calculated one from the Materials Project", "slab": {"atoms": 16, "thickness_A": 15.3, "surface_cell": {"a": 4.08, "b": 4.08, "gamma": 90.0}}}, "values": {"mean_surface_energy_J_per_m2": 1.59, "work_function_eV": [4.81, 4.38], "mean_tensile_surface_stress_averaged_over_directions_N_per_m": 2.4, "outer_atoms_move_out_from_slab_middle_A": [{"Pd": -0.04}, {"In": -0.01, "Pd": -0.06}]}, "ground_state": {"method": "r²SCAN", "program": "dft", "energy_above_hull_meV_per_atom": 0, "magnetic_order": "none"}, "notes_on_the_results": {"notes": ["Another cut of this face gives 1.64 J/m², as the mean of its two sides."]}, "run_times": {"this_property": ["The learned potential PET-OMat, screening and relaxations of candidate slabs, 3 runs (at most 112 atoms): from 33 s (1 face) to 1.9 min (14 faces) on 16 vCPUs, summing to 3.1 min.", "r²SCAN relaxation in a fixed cell, 5 runs (cell with vacuum, 4 steps): from 34 s (16 atoms, 81 k-points) to 8.1 min (40 atoms, 28 k-points) on 16 vCPUs, summing to 18 min.", "r²SCAN single point, 5 runs: from 44 s (8 atoms, 1,740 k-points) to 3.5 min (48 atoms, 49 k-points, cell with vacuum) on 16 vCPUs (AMD EPYC), summing to 8.7 min.", "r²SCAN single point, 4 runs: from 82 s (16 atoms, 196 k-points, cell with vacuum) to 3.0 min (8 atoms, 1,666 k-points) on 4 vCPUs (Intel Xeon), summing to 8.6 min.", "Together these used 8.5 vCPU-hours.", "These runs were for 5 cuts of its faces together."]}}